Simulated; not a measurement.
{"subject": "A step of wet etching: the Ge–O bond of GeF₃–OSi(OH)₃, attacked in water by OH⁻, with 3 further water molecules", "context": "The cluster is a free molecule that stands for one site of a silicate of Ge, with no lattice to hold it. The etchant is met in TMAH, KOH and ammonia baths. Clusters and etchants are crossed systematically, so this needn't be a workable etch, and one step's rate isn't a film's etch rate.", "cluster_smiles": "O[Si](O)(O)[O:2][Ge:1]([F])([F])[F]", "etchant_smiles": "[OH-:3]", "numbered_atoms": "1 is the centre, 2 leaves it, and 3 or an atom like it attacks. Protons on N, O, S and halogens are free to move, so the names are of the starting forms.", "total_charge": -1, "method": {"search": "A learned potential (OrbMol-v2), with a correction for the solvent that we fitted to DFT, searched at random for the complexes, intermediates and saddles, with protons passing directly or by way of the other molecules. It kept only paths on which the named etchant breaks the named bond, though a water may bind the centre too, and which leave the cluster's other bonds whole. So an attack by another of the molecules, on another bond or on a capping group may be faster. Most of that search ran on a quicker network that we taught to copy the potential, which then refined the lowest. All structures are closed shells, so no path by way of radicals, or of the solid's own electrons and holes, was searched.", "structures_and_vibrations": "B3LYP-D4 in PySCF, in a C-PCM continuum of water with SMD's radii (but at least 2 Å for metals), then converged the lowest candidates, followed each saddle downhill to both its ends by relaxations in short steps, and gave the vibrations, by differences of its forces. Its basis is def2-SVP on H to F, and def2-TZVP on heavier atoms without the main groups' f functions, with diffuse functions on N, chalcogens and halogens. Every structure, vibration and energy here is from DFT or beyond. ", "energies": "Final energies are single points by PySCF, in the def2-TZVPD basis with density fitting, in SMD's continuum of water at 25 °C, with SMD18's radii for Br and I and at least 2 Å for each metal. Elements past Kr have def2's scalar-relativistic core potentials, and there is no other relativity, no spin–orbit coupling and no counterpoise correction. The second continuum is C-PCM, with 1.2 times the van der Waals radii (1.32 Å for H, and at least 2.4 Å for metals) and no surface tensions. The values in a vacuum are on the same structures. There most ions with two or more negative charges don't bind their last electrons, which only the basis holds in. CCSD(T) is a composite estimate of its basis limit in a vacuum, with ωB97M-V's solvation energy added: Hartree–Fock in quadruple zeta, MP2's correlation extrapolated from triple and quadruple zeta (both by PySCF), and Psi4's DLPNO-CCSD(T) less its local MP2 in triple zeta, with its normal cut-offs, but for a tight one on pairs and looser ones on triples. The bases are jun-cc-pV(n+d)Z for H, B to F and Al to Cl, cc-pwCVnZ for the d block, and aug-cc-pwCVnZ less its highest diffuse shell for the heavier p block, with core potentials from Cu on. The d block's outer cores and the heavier p block's d shells are correlated, and other cores are frozen. On 14 small reactions of ours, the local approximation was 0.014 eV (0.6% of their mean size) from canonical CCSD(T) on average, and at most 0.04 eV (3%), and bound every complex a little too weakly.", "charges_and_bond_orders": "Charges, Wiberg's bond orders (both in intrinsic atomic orbitals) and frontier levels are ωB97M-V's in SMD. Atoms are numbered by their lines in that point's own structure, and angles are in degrees.", "free_energies": "A free energy adds to each method's energy the zero-point and thermal terms of a rigid rotor and harmonic oscillator, with Grimme's free-rotor entropy for soft modes, at 1 mol/L. Each state is the lowest arrangement that was found for it, with no symmetry number or entropy of conformers, so values are for one bond. Changes of conformer and of hydrogen bonds, the moves of protons away from an intermediate's centre or within the reactants' and products' complexes, and a metal's uptake of water are all taken to be fast.", "barriers_and_rates": "The barrier is the largest rise in free energy along the path, from the separate reactants, their complex, or any intermediate that is reached before that rise's top. B3LYP-D4, with estimated thermal terms, judges which minima off the path are so reached. But where such a minimum seemed deep enough to raise the barrier, and its way in lay within about 30 kJ/mol of that top, ωB97M-V at 25 °C settles it for all methods. Every method's barrier is along the path that is lowest by ωB97M-V, which needn't be its own lowest. Rates are Eyring's, with no tunnelling or recrossing. The continuum is that of pure water at 25 °C at every temperature, which is a rough stand-in for a hot or concentrated bath, and its own entropy is counted in the energy. Bringing molecules together costs a gas's entropy here, so a barrier from the separate reactants probably grows too fast with temperature, by roughly 15 kJ/mol in 100 K, and these rates give no reliable activation energy."}, "known_errors": "These calculations missed their check against measurements, in every method. On 31 measured rates of molecules in water, ωB97M-V's barriers are 13 kJ/mol (17%) off on average, which is over a hundredfold in rate. It orders 49 of 53 clearly different pairs of molecules' rates rightly, but its differences are about as far off as the measured ones are large. Against 19 etch rates of Si, Ge and their compounds, each taken as one site's barrier, it's 27 kJ/mol (30%) off, and orders only 16 of 21 clear pairs rightly, so it doesn't predict selectivities. Its 22 activation energies are 30 kJ/mol (51%) too low on average. No molecule tested an oxidation, fluoride's attack on Si, or any bond of Si or Ge but Si–O, and nothing tested HfO₂, ZrO₂, a low-k film or any III–V compound but AlN. Water's own path also runs in such a bath, so a barrier above water's doesn't mean that this etchant slows the step. In our own tests, three new searches in place of the one, with an earlier and less thorough way of following them up, moved 102 barriers by 4 kJ/mol (6%) on average, 13 of them by over 10, and by at most 26. Converging and vibrating the structures again in a triple-zeta basis on every atom moved 21 smaller cases' barriers by 1.2 kJ/mol (1.4%) on average, and by at most 4. The forces leave out the grid's response. Adding it, on a finer grid, moved 34 structures' free energies by 0.3 kJ/mol on average (0.4% of a typical barrier), and by at most 3.", "separate_reactants": {"about": "The zero of every level is the cluster alone at 1 mol/L, and the etchant together with its waters at 1 mol/L, each in the continuum.", "cluster": {"centre": "Ge6", "centre's_charge": 2.02, "centre's_neighbours": [{"atoms": "Ge6–O5", "group": "O(Si), which leaves", "length_ang": 1.718, "bond_order": 0.82, "charge": -0.96, "hydrogen_bonds_accepted": 0}, {"atoms": "Ge6–F7", "group": "F", "length_ang": 1.729, "bond_order": 0.68, "charge": -0.54, "hydrogen_bonds_accepted": 0, "angle_from_the_leaving_atom": 113}, {"atoms": "Ge6–F8", "group": "F", "length_ang": 1.729, "bond_order": 0.68, "charge": -0.54, "hydrogen_bonds_accepted": 0, "angle_from_the_leaving_atom": 113}, {"atoms": "Ge6–F9", "group": "F", "length_ang": 1.726, "bond_order": 0.69, "charge": -0.54, "hydrogen_bonds_accepted": 0, "angle_from_the_leaving_atom": 110}], "highest_filled_eV": -11.735, "lowest_empty_eV": 0.111}, "etchant_with_its_waters": {"molecules": "OH⁻ + 3 H₂O", "highest_filled_eV": -9.85}}, "mechanism": "associative: the centre takes a new group, and the bond breaks afterwards", "lowest_path_found": [{"point": "the reactants' complex", "molecules": "GeSiH₂O₄F₃⁻ + 4 H₂O", "free_energy_at_25_C_kJ_per_mol": {"ωB97M-V": -27.8, "PBE0-D3(BJ)": -30.0, "r²SCAN-D4": -34.3, "LC-ωPBE-D3(BJ)": -20.7, "ωB97M-V in C-PCM": -33.3}, "energy_without_thermal_terms_by_ωB97M-V_kJ_per_mol": -109.1, "centre": "Ge6", "centre's_charge": 1.99, "centre's_neighbours": [{"atoms": "Ge6–O5", "group": "O(Si), which leaves", "length_ang": 1.712, "bond_order": 0.89, "charge": -0.96, "hydrogen_bonds_accepted": 0}, {"atoms": "Ge6–F7", "group": "F", "length_ang": 1.733, "bond_order": 0.68, "charge": -0.55, "hydrogen_bonds_accepted": 0, "angle_from_the_leaving_atom": 110}, {"atoms": "Ge6–F8", "group": "F", "length_ang": 1.737, "bond_order": 0.66, "charge": -0.54, "hydrogen_bonds_accepted": 0, "angle_from_the_leaving_atom": 116}, {"atoms": "Ge6–F9", "group": "F", "length_ang": 1.738, "bond_order": 0.66, "charge": -0.54, "hydrogen_bonds_accepted": 0, "angle_from_the_leaving_atom": 116}]}, {"point": "held point 1", "what": "No lower saddle was found for this part, in which Ge6–O13 forms. In its place this is the structure relaxed with Ge6–O13 held apart, from which DFT falls to the bonded side when it's let go.", "force_left_on_that_bond_eV_per_ang": 0.04, "free_energy_at_25_C_kJ_per_mol": {"ωB97M-V": -20.4, "PBE0-D3(BJ)": -19.6, "r²SCAN-D4": -25.8, "LC-ωPBE-D3(BJ)": -13.0, "ωB97M-V in C-PCM": -27.7}, "energy_without_thermal_terms_by_ωB97M-V_kJ_per_mol": -102.4, "centre": "Ge6", "centre's_charge": 1.99, "centre's_neighbours": [{"atoms": "Ge6–O5", "group": "O(Si), which leaves", "length_ang": 1.708, "bond_order": 0.88, "charge": -0.96, "hydrogen_bonds_accepted": 0}, {"atoms": "Ge6–F7", "group": "F", "length_ang": 1.732, "bond_order": 0.67, "charge": -0.54, "hydrogen_bonds_accepted": 0, "angle_from_the_leaving_atom": 111}, {"atoms": "Ge6–F8", "group": "F", "length_ang": 1.737, "bond_order": 0.67, "charge": -0.55, "hydrogen_bonds_accepted": 0, "angle_from_the_leaving_atom": 113}, {"atoms": "Ge6–F9", "group": "F", "length_ang": 1.734, "bond_order": 0.67, "charge": -0.54, "hydrogen_bonds_accepted": 0, "angle_from_the_leaving_atom": 117}, {"atoms": "Ge6–O13", "group": "OH₂", "length_ang": 3.459, "bond_order": 0, "charge": -0.79, "hydrogen_bonds_accepted": 1, "angle_from_the_leaving_atom": 73}]}, {"point": "intermediate 1", "what": "an adduct", "molecules": "GeSiH₄O₅F₃⁻ + 3 H₂O", "free_energy_at_25_C_kJ_per_mol": {"ωB97M-V": -63.8, "PBE0-D3(BJ)": -62.9, "r²SCAN-D4": -75.4, "LC-ωPBE-D3(BJ)": -58.0, "ωB97M-V in C-PCM": -71.7}, "energy_without_thermal_terms_by_ωB97M-V_kJ_per_mol": -153.7, "centre": "Ge6", "centre's_charge": 1.9, "centre's_neighbours": [{"atoms": "Ge6–O5", "group": "O(Si), which leaves", "length_ang": 1.75, "bond_order": 0.77, "charge": -0.99, "hydrogen_bonds_accepted": 0}, {"atoms": "Ge6–F7", "group": "F", "length_ang": 1.773, "bond_order": 0.6, "charge": -0.58, "hydrogen_bonds_accepted": 0, "angle_from_the_leaving_atom": 115}, {"atoms": "Ge6–F8", "group": "F", "length_ang": 1.803, "bond_order": 0.56, "charge": -0.61, "hydrogen_bonds_accepted": 0, "angle_from_the_leaving_atom": 96}, {"atoms": "Ge6–F9", "group": "F", "length_ang": 1.775, "bond_order": 0.6, "charge": -0.58, "hydrogen_bonds_accepted": 0, "angle_from_the_leaving_atom": 119}, {"atoms": "Ge6–O13", "group": "OH₂", "length_ang": 1.955, "bond_order": 0.46, "charge": -0.71, "hydrogen_bonds_accepted": 0, "angle_from_the_leaving_atom": 97}]}, {"point": "saddle 1", "what": "Between the two ends of its descents, H15 moves from O10 to O3 and H23 moves from O13 to O10.", "unstable_mode_per_cm": "793i", "that_mode_mostly_changes": ["O10–H23", "O13–H23"], "free_energy_at_25_C_kJ_per_mol": {"ωB97M-V": -66.5, "PBE0-D3(BJ)": -69.3, "r²SCAN-D4": -84.4, "LC-ωPBE-D3(BJ)": -63.7, "ωB97M-V in C-PCM": -75.6}, "energy_without_thermal_terms_by_ωB97M-V_kJ_per_mol": -146.7, "note": "By ωB97M-V, with the thermal terms, it lies under a neighbouring minimum, and so is no barrier from that side.", "centre": "Ge6", "centre's_charge": 1.88, "centre's_neighbours": [{"atoms": "Ge6–O5", "group": "O(Si), which leaves", "length_ang": 1.762, "bond_order": 0.74, "charge": -0.99, "hydrogen_bonds_accepted": 0}, {"atoms": "Ge6–F7", "group": "F", "length_ang": 1.781, "bond_order": 0.59, "charge": -0.59, "hydrogen_bonds_accepted": 0, "angle_from_the_leaving_atom": 115}, {"atoms": "Ge6–F8", "group": "F", "length_ang": 1.812, "bond_order": 0.56, "charge": -0.62, "hydrogen_bonds_accepted": 0, "angle_from_the_leaving_atom": 95}, {"atoms": "Ge6–F9", "group": "F", "length_ang": 1.785, "bond_order": 0.59, "charge": -0.59, "hydrogen_bonds_accepted": 0, "angle_from_the_leaving_atom": 117}, {"atoms": "Ge6–O13", "group": "OH₂", "length_ang": 1.903, "bond_order": 0.53, "charge": -0.77, "hydrogen_bonds_accepted": 0, "angle_from_the_leaving_atom": 98}], "other_changing_bonds": [{"atoms": "O3–H15", "length_ang": 1.391, "bond_order": 0.27}, {"atoms": "O10–H15", "length_ang": 1.081, "bond_order": 0.57}, {"atoms": "O10–H23", "length_ang": 1.229, "bond_order": 0.4}, {"atoms": "O13–H23", "length_ang": 1.192, "bond_order": 0.44}]}, {"point": "intermediate 2", "what": "an adduct", "molecules": "GeSiH₄O₅F₃⁻ + 3 H₂O", "free_energy_at_25_C_kJ_per_mol": {"ωB97M-V": -138.0, "PBE0-D3(BJ)": -130.4, "r²SCAN-D4": -140.1, "LC-ωPBE-D3(BJ)": -129.1, "ωB97M-V in C-PCM": -147.3}, "energy_without_thermal_terms_by_ωB97M-V_kJ_per_mol": -226.7, "centre": "Ge6", "centre's_charge": 1.86, "centre's_neighbours": [{"atoms": "Ge6–O5", "group": "O(Si), which leaves", "length_ang": 1.777, "bond_order": 0.7, "charge": -0.99, "hydrogen_bonds_accepted": 0}, {"atoms": "Ge6–F7", "group": "F", "length_ang": 1.841, "bond_order": 0.51, "charge": -0.63, "hydrogen_bonds_accepted": 0, "angle_from_the_leaving_atom": 93}, {"atoms": "Ge6–F8", "group": "F", "length_ang": 1.776, "bond_order": 0.61, "charge": -0.58, "hydrogen_bonds_accepted": 0, "angle_from_the_leaving_atom": 115}, {"atoms": "Ge6–F9", "group": "F", "length_ang": 1.85, "bond_order": 0.48, "charge": -0.61, "hydrogen_bonds_accepted": 1, "angle_from_the_leaving_atom": 90}, {"atoms": "Ge6–O12", "group": "OH", "length_ang": 1.796, "bond_order": 0.73, "charge": -0.85, "hydrogen_bonds_accepted": 1, "angle_from_the_leaving_atom": 123}]}, {"point": "saddle 2", "what": "Between the two ends of its descents, Ge6–O11 forms.", "unstable_mode_per_cm": "79i", "that_mode_mostly_changes": ["Ge6–O11"], "free_energy_at_25_C_kJ_per_mol": {"ωB97M-V": -119.5, "PBE0-D3(BJ)": -104.1, "r²SCAN-D4": -118.8, "LC-ωPBE-D3(BJ)": -105.9, "ωB97M-V in C-PCM": -128.4}, "energy_without_thermal_terms_by_ωB97M-V_kJ_per_mol": -207.3, "centre": "Ge6", "centre's_charge": 1.83, "centre's_neighbours": [{"atoms": "Ge6–O5", "group": "O(Si), which leaves", "length_ang": 1.798, "bond_order": 0.68, "charge": -0.99, "hydrogen_bonds_accepted": 0}, {"atoms": "Ge6–F7", "group": "F", "length_ang": 1.845, "bond_order": 0.5, "charge": -0.63, "hydrogen_bonds_accepted": 0, "angle_from_the_leaving_atom": 90}, {"atoms": "Ge6–F8", "group": "F", "length_ang": 1.788, "bond_order": 0.57, "charge": -0.61, "hydrogen_bonds_accepted": 0, "angle_from_the_leaving_atom": 102}, {"atoms": "Ge6–F9", "group": "F", "length_ang": 1.847, "bond_order": 0.49, "charge": -0.61, "hydrogen_bonds_accepted": 1, "angle_from_the_leaving_atom": 88}, {"atoms": "Ge6–O11", "group": "OH₂", "length_ang": 2.703, "bond_order": 0.1, "charge": -0.73, "hydrogen_bonds_accepted": 1, "angle_from_the_leaving_atom": 76}, {"atoms": "Ge6–O12", "group": "OH", "length_ang": 1.804, "bond_order": 0.73, "charge": -0.88, "hydrogen_bonds_accepted": 0, "angle_from_the_leaving_atom": 154}]}, {"point": "intermediate 3", "what": "an adduct", "molecules": "GeSiH₆O₆F₃⁻ + 2 H₂O", "free_energy_at_25_C_kJ_per_mol": {"ωB97M-V": -130.9, "PBE0-D3(BJ)": -117.7, "r²SCAN-D4": -134.1, "LC-ωPBE-D3(BJ)": -119.7, "ωB97M-V in C-PCM": -138.8}, "energy_without_thermal_terms_by_ωB97M-V_kJ_per_mol": -225.9, "centre": "Ge6", "centre's_charge": 1.8, "centre's_neighbours": [{"atoms": "Ge6–O5", "group": "O(Si), which leaves", "length_ang": 1.837, "bond_order": 0.6, "charge": -1.01, "hydrogen_bonds_accepted": 0}, {"atoms": "Ge6–F7", "group": "F", "length_ang": 1.836, "bond_order": 0.51, "charge": -0.64, "hydrogen_bonds_accepted": 0, "angle_from_the_leaving_atom": 175}, {"atoms": "Ge6–F8", "group": "F", "length_ang": 1.82, "bond_order": 0.53, "charge": -0.63, "hydrogen_bonds_accepted": 0, "angle_from_the_leaving_atom": 94}, {"atoms": "Ge6–F9", "group": "F", "length_ang": 1.863, "bond_order": 0.48, "charge": -0.61, "hydrogen_bonds_accepted": 1, "angle_from_the_leaving_atom": 92}, {"atoms": "Ge6–O10", "group": "OH₂", "length_ang": 2.072, "bond_order": 0.35, "charge": -0.69, "hydrogen_bonds_accepted": 0, "angle_from_the_leaving_atom": 90}, {"atoms": "Ge6–O13", "group": "OH", "length_ang": 1.843, "bond_order": 0.63, "charge": -0.86, "hydrogen_bonds_accepted": 1, "angle_from_the_leaving_atom": 90}]}, {"point": "saddle 3", "what": "Between the two ends of its descents, H19 moves from O13 to O11 and H23 moves from O10 to O13.", "unstable_mode_per_cm": "608i", "that_mode_mostly_changes": ["O13–H19", "O11–H19"], "free_energy_at_25_C_kJ_per_mol": {"ωB97M-V": -98.8, "PBE0-D3(BJ)": -91.6, "r²SCAN-D4": -113.1, "LC-ωPBE-D3(BJ)": -91.2, "ωB97M-V in C-PCM": -102.1}, "energy_without_thermal_terms_by_ωB97M-V_kJ_per_mol": -186.8, "note": "By ωB97M-V, with the thermal terms, it lies under a neighbouring minimum, and so is no barrier from that side.", "centre": "Ge6", "centre's_charge": 1.78, "centre's_neighbours": [{"atoms": "Ge6–O5", "group": "O(Si), which leaves", "length_ang": 1.877, "bond_order": 0.55, "charge": -1.02, "hydrogen_bonds_accepted": 0}, {"atoms": "Ge6–F7", "group": "F", "length_ang": 1.898, "bond_order": 0.43, "charge": -0.61, "hydrogen_bonds_accepted": 1, "angle_from_the_leaving_atom": 91}, {"atoms": "Ge6–F8", "group": "F", "length_ang": 1.851, "bond_order": 0.49, "charge": -0.65, "hydrogen_bonds_accepted": 0, "angle_from_the_leaving_atom": 91}, {"atoms": "Ge6–F9", "group": "F", "length_ang": 1.859, "bond_order": 0.49, "charge": -0.65, "hydrogen_bonds_accepted": 0, "angle_from_the_leaving_atom": 178}, {"atoms": "Ge6–O10", "group": "OH", "length_ang": 1.888, "bond_order": 0.57, "charge": -0.84, "hydrogen_bonds_accepted": 1, "angle_from_the_leaving_atom": 91}, {"atoms": "Ge6–O12", "group": "OH", "length_ang": 1.874, "bond_order": 0.6, "charge": -0.87, "hydrogen_bonds_accepted": 1, "angle_from_the_leaving_atom": 90}], "other_changing_bonds": [{"atoms": "O10–H23", "length_ang": 1.491, "bond_order": 0.21}, {"atoms": "O11–H19", "length_ang": 1.208, "bond_order": 0.42}, {"atoms": "O13–H19", "length_ang": 1.212, "bond_order": 0.42}, {"atoms": "O13–H23", "length_ang": 1.042, "bond_order": 0.63}]}, {"point": "intermediate 4", "what": "an adduct", "molecules": "GeSiH₅O₆F₃²⁻ + H₃O⁺ + H₂O", "free_energy_at_25_C_kJ_per_mol": {"ωB97M-V": -98.4, "PBE0-D3(BJ)": -89.8, "r²SCAN-D4": -109.4, "LC-ωPBE-D3(BJ)": -89.7, "ωB97M-V in C-PCM": -101.5}, "energy_without_thermal_terms_by_ωB97M-V_kJ_per_mol": -191.6, "centre": "Ge6", "centre's_charge": 1.77, "centre's_neighbours": [{"atoms": "Ge6–O5", "group": "O(Si), which leaves", "length_ang": 1.871, "bond_order": 0.56, "charge": -1.02, "hydrogen_bonds_accepted": 0}, {"atoms": "Ge6–F7", "group": "F", "length_ang": 1.844, "bond_order": 0.49, "charge": -0.65, "hydrogen_bonds_accepted": 0, "angle_from_the_leaving_atom": 92}, {"atoms": "Ge6–F8", "group": "F", "length_ang": 1.94, "bond_order": 0.39, "charge": -0.6, "hydrogen_bonds_accepted": 1, "angle_from_the_leaving_atom": 91}, {"atoms": "Ge6–F9", "group": "F", "length_ang": 1.86, "bond_order": 0.49, "charge": -0.65, "hydrogen_bonds_accepted": 0, "angle_from_the_leaving_atom": 176}, {"atoms": "Ge6–O10", "group": "OH", "length_ang": 1.87, "bond_order": 0.6, "charge": -0.86, "hydrogen_bonds_accepted": 1, "angle_from_the_leaving_atom": 88}, {"atoms": "Ge6–O12", "group": "OH", "length_ang": 1.878, "bond_order": 0.59, "charge": -0.87, "hydrogen_bonds_accepted": 1, "angle_from_the_leaving_atom": 93}]}, {"point": "saddle 4", "what": "Between the two ends of its descents, H18 moves from O11 to O5.", "unstable_mode_per_cm": "332i", "that_mode_mostly_changes": ["O5–H18", "O11–H18"], "free_energy_at_25_C_kJ_per_mol": {"ωB97M-V": -103.8, "PBE0-D3(BJ)": -95.0, "r²SCAN-D4": -116.4, "LC-ωPBE-D3(BJ)": -96.2, "ωB97M-V in C-PCM": -108.7}, "energy_without_thermal_terms_by_ωB97M-V_kJ_per_mol": -188.3, "note": "By ωB97M-V, with the thermal terms, it lies under a neighbouring minimum, and so is no barrier from that side.", "centre": "Ge6", "centre's_charge": 1.78, "centre's_neighbours": [{"atoms": "Ge6–O5", "group": "O(Si), which leaves", "length_ang": 1.974, "bond_order": 0.43, "charge": -0.93, "hydrogen_bonds_accepted": 1}, {"atoms": "Ge6–F7", "group": "F", "length_ang": 1.879, "bond_order": 0.45, "charge": -0.64, "hydrogen_bonds_accepted": 1, "angle_from_the_leaving_atom": 88}, {"atoms": "Ge6–F8", "group": "F", "length_ang": 1.832, "bond_order": 0.5, "charge": -0.64, "hydrogen_bonds_accepted": 0, "angle_from_the_leaving_atom": 89}, {"atoms": "Ge6–F9", "group": "F", "length_ang": 1.845, "bond_order": 0.5, "charge": -0.64, "hydrogen_bonds_accepted": 0, "angle_from_the_leaving_atom": 176}, {"atoms": "Ge6–O10", "group": "OH", "length_ang": 1.862, "bond_order": 0.61, "charge": -0.86, "hydrogen_bonds_accepted": 1, "angle_from_the_leaving_atom": 91}, {"atoms": "Ge6–O12", "group": "OH", "length_ang": 1.871, "bond_order": 0.61, "charge": -0.87, "hydrogen_bonds_accepted": 1, "angle_from_the_leaving_atom": 87}], "other_changing_bonds": [{"atoms": "O5–H18", "length_ang": 1.273, "bond_order": 0.35}, {"atoms": "O11–H18", "length_ang": 1.149, "bond_order": 0.48}]}, {"point": "intermediate 5", "what": "an adduct", "molecules": "GeSiH₆O₆F₃⁻ + 2 H₂O", "free_energy_at_25_C_kJ_per_mol": {"ωB97M-V": -111.8, "PBE0-D3(BJ)": -100.0, "r²SCAN-D4": -117.5, "LC-ωPBE-D3(BJ)": -101.5, "ωB97M-V in C-PCM": -122.8}, "energy_without_thermal_terms_by_ωB97M-V_kJ_per_mol": -202.2, "centre": "Ge6", "centre's_charge": 1.8, "centre's_neighbours": [{"atoms": "Ge6–O5", "group": "OH(Si), which leaves", "length_ang": 2.136, "bond_order": 0.3, "charge": -0.85, "hydrogen_bonds_accepted": 0}, {"atoms": "Ge6–F7", "group": "F", "length_ang": 1.839, "bond_order": 0.5, "charge": -0.61, "hydrogen_bonds_accepted": 1, "angle_from_the_leaving_atom": 84}, {"atoms": "Ge6–F8", "group": "F", "length_ang": 1.82, "bond_order": 0.53, "charge": -0.63, "hydrogen_bonds_accepted": 0, "angle_from_the_leaving_atom": 173}, {"atoms": "Ge6–F9", "group": "F", "length_ang": 1.829, "bond_order": 0.52, "charge": -0.63, "hydrogen_bonds_accepted": 0, "angle_from_the_leaving_atom": 84}, {"atoms": "Ge6–O10", "group": "OH", "length_ang": 1.857, "bond_order": 0.61, "charge": -0.86, "hydrogen_bonds_accepted": 1, "angle_from_the_leaving_atom": 88}, {"atoms": "Ge6–O13", "group": "OH", "length_ang": 1.844, "bond_order": 0.62, "charge": -0.86, "hydrogen_bonds_accepted": 1, "angle_from_the_leaving_atom": 89}]}, {"point": "saddle 5", "what": "Between the two ends of its descents, Ge6–O5 breaks.", "unstable_mode_per_cm": "56i", "that_mode_mostly_changes": ["O5–Ge6"], "free_energy_at_25_C_kJ_per_mol": {"ωB97M-V": -109.1, "PBE0-D3(BJ)": -97.9, "r²SCAN-D4": -112.0, "LC-ωPBE-D3(BJ)": -97.7, "ωB97M-V in C-PCM": -119.0}, "energy_without_thermal_terms_by_ωB97M-V_kJ_per_mol": -199.8, "centre": "Ge6", "centre's_charge": 1.83, "centre's_neighbours": [{"atoms": "Ge6–O5", "group": "OH(Si), which leaves", "length_ang": 2.788, "bond_order": 0.08, "charge": -0.91, "hydrogen_bonds_accepted": 0}, {"atoms": "Ge6–F7", "group": "F", "length_ang": 1.821, "bond_order": 0.53, "charge": -0.63, "hydrogen_bonds_accepted": 0, "angle_from_the_leaving_atom": 81}, {"atoms": "Ge6–F8", "group": "F", "length_ang": 1.785, "bond_order": 0.58, "charge": -0.6, "hydrogen_bonds_accepted": 0, "angle_from_the_leaving_atom": 176}, {"atoms": "Ge6–F9", "group": "F", "length_ang": 1.855, "bond_order": 0.48, "charge": -0.6, "hydrogen_bonds_accepted": 1, "angle_from_the_leaving_atom": 90}, {"atoms": "Ge6–O11", "group": "OH", "length_ang": 1.813, "bond_order": 0.7, "charge": -0.83, "hydrogen_bonds_accepted": 1, "angle_from_the_leaving_atom": 75}, {"atoms": "Ge6–O12", "group": "OH", "length_ang": 1.81, "bond_order": 0.71, "charge": -0.84, "hydrogen_bonds_accepted": 1, "angle_from_the_leaving_atom": 78}]}, {"point": "the products' complex", "molecules": "GeH₂O₂F₃⁻ + SiH₄O₄ + 2 H₂O", "free_energy_at_25_C_kJ_per_mol": {"ωB97M-V": -127.3, "PBE0-D3(BJ)": -121.6, "r²SCAN-D4": -131.6, "LC-ωPBE-D3(BJ)": -119.2, "ωB97M-V in C-PCM": -136.6}, "energy_without_thermal_terms_by_ωB97M-V_kJ_per_mol": -217.1, "centre": "Ge6", "centre's_charge": 1.85, "centre's_neighbours": [{"atoms": "Ge6–O5", "group": "OH(Si), which leaves", "length_ang": 3.943, "bond_order": 0, "charge": -0.94, "hydrogen_bonds_accepted": 0}, {"atoms": "Ge6–F7", "group": "F", "length_ang": 1.863, "bond_order": 0.47, "charge": -0.61, "hydrogen_bonds_accepted": 1}, {"atoms": "Ge6–F8", "group": "F", "length_ang": 1.83, "bond_order": 0.52, "charge": -0.64, "hydrogen_bonds_accepted": 0}, {"atoms": "Ge6–F9", "group": "F", "length_ang": 1.779, "bond_order": 0.6, "charge": -0.59, "hydrogen_bonds_accepted": 0}, {"atoms": "Ge6–O10", "group": "OH", "length_ang": 1.78, "bond_order": 0.75, "charge": -0.86, "hydrogen_bonds_accepted": 1}, {"atoms": "Ge6–O13", "group": "OH", "length_ang": 1.802, "bond_order": 0.71, "charge": -0.84, "hydrogen_bonds_accepted": 1}]}], "barrier": {"at_25_C_kJ_per_mol": {"ωB97M-V": 39.6, "PBE0-D3(BJ)": 40.6, "r²SCAN-D4": 30.7, "LC-ωPBE-D3(BJ)": 39.3, "ωB97M-V in C-PCM": 45.9}, "range_over_the_methods_kJ_per_mol": 15.2, "that_range_as_percent_of_ωB97M-V's_barrier": 38, "by_ωB97M-V_it_runs": "from intermediate 2 to intermediate 4", "its_parts_by_ωB97M-V_kJ_per_mol": {"energy_in_a_vacuum": 89.0, "the_continuum": -54.0, "zero_point_energy": -1.4, "thermal_enthalpy": -3.9, "minus_T_times_entropy": 9.8}, "the_same_rise_by_the_structures'_B3LYP-D4_kJ_per_mol": 34.7}, "rates": [{"celsius": 25, "barrier_by_ωB97M-V_kJ_per_mol": 39.6, "log10_of_the_rate_per_second_with_1_mol_per_L_of_etchant": {"ωB97M-V": 5.9, "PBE0-D3(BJ)": 5.7, "r²SCAN-D4": 7.4, "LC-ωPBE-D3(BJ)": 5.9, "ωB97M-V in C-PCM": 4.8}}, {"celsius": 80, "barrier_by_ωB97M-V_kJ_per_mol": 41.2, "log10_of_the_rate_per_second_with_1_mol_per_L_of_etchant": {"ωB97M-V": 6.8, "PBE0-D3(BJ)": 6.7, "r²SCAN-D4": 8.1, "LC-ωPBE-D3(BJ)": 6.9, "ωB97M-V in C-PCM": 5.9}}], "another_path": {"mechanism": "associative: the centre takes a new group, and the bond breaks afterwards", "points": ["the reactants' complex", {"point": "held point 2", "what": "No lower saddle was found for this part, in which Ge6–O13 forms, H15 moves from O10 to O3 and H22 moves from O13 to O10. In its place this is the structure relaxed with Ge6–O13 held apart, from which DFT falls to the bonded side when it's let go.", "force_left_on_that_bond_eV_per_ang": 0.03, "free_energy_at_25_C_kJ_per_mol": {"ωB97M-V": -20.0, "PBE0-D3(BJ)": -19.9, "r²SCAN-D4": -25.6, "LC-ωPBE-D3(BJ)": -13.1, "ωB97M-V in C-PCM": -27.3}, "energy_without_thermal_terms_by_ωB97M-V_kJ_per_mol": -101.4, "centre": "Ge6", "centre's_charge": 1.99, "centre's_neighbours": [{"atoms": "Ge6–O5", "group": "O(Si), which leaves", "length_ang": 1.705, "bond_order": 0.88, "charge": -0.96, "hydrogen_bonds_accepted": 0}, {"atoms": "Ge6–F7", "group": "F", "length_ang": 1.733, "bond_order": 0.67, "charge": -0.55, "hydrogen_bonds_accepted": 0, "angle_from_the_leaving_atom": 111}, {"atoms": "Ge6–F8", "group": "F", "length_ang": 1.737, "bond_order": 0.67, "charge": -0.55, "hydrogen_bonds_accepted": 0, "angle_from_the_leaving_atom": 112}, {"atoms": "Ge6–F9", "group": "F", "length_ang": 1.734, "bond_order": 0.67, "charge": -0.54, "hydrogen_bonds_accepted": 0, "angle_from_the_leaving_atom": 117}, {"atoms": "Ge6–O13", "group": "OH₂", "length_ang": 3.459, "bond_order": 0, "charge": -0.79, "hydrogen_bonds_accepted": 1, "angle_from_the_leaving_atom": 76}]}, "intermediate 2", "saddle 2", "intermediate 3", "saddle 3", "intermediate 4", "saddle 4", "intermediate 5", "saddle 5", "the products' complex"], "barrier_at_25_C_kJ_per_mol": {"ωB97M-V": 39.6, "PBE0-D3(BJ)": 40.6, "r²SCAN-D4": 30.7, "LC-ωPBE-D3(BJ)": 39.3, "ωB97M-V in C-PCM": 45.9}}, "net_reaction": {"about": "That bond's reaction with the neutral reagent, between separate molecules in the continuum with no explicit water, each at 1 mol/L but for water, which is pure. Against eight measured equilibria, ωB97M-V's net reactions are 28 kJ/mol (109%) too favourable for the four in which HF replaces a borate's OH, and 6 (47%) off on average for the rest.", "smiles": "O + O[Si](O)(O)[O][Ge]([F])([F])[F] >> O[Si](O)(O)O + [OH][Ge]([F])([F])[F]", "free_energy_at_25_C_kJ_per_mol": {"ωB97M-V": -10.5, "PBE0-D3(BJ)": -10.7, "r²SCAN-D4": -11.2, "LC-ωPBE-D3(BJ)": -8.7, "CCSD(T)": -9.9, "ωB97M-V in C-PCM": -5.4}, "energy_without_thermal_terms_by_ωB97M-V_kJ_per_mol": 7.1}, "starts_in_the_search": 8539, "series": ["MF₃–OSi(OH)₃, in which what changes is the element M", "GeF₃–OSi(OH)₃ with each etchant"], "structures_ang": {"the separate cluster": ["O -0.431 0.231 -1.640", "Si -0.932 0.560 -0.124", "O -2.371 -0.083 0.269", "O -1.135 2.136 0.207", "O 0.266 -0.069 0.822", "Ge 1.712 -0.985 0.685", "F 2.953 -0.177 -0.208", "F 1.483 -2.523 -0.072", "F 2.355 -1.295 2.256", "H -0.976 0.481 -2.401", "H -2.523 -1.032 0.142", "H -0.402 2.755 0.065"], "the reactants' complex": ["O -0.195 -2.389 -0.953", "Si 0.438 -1.148 -0.094", "O 1.643 -1.843 0.771", "O -0.577 -0.224 0.695", "O 1.232 -0.154 -1.249", "Ge 1.007 1.511 -1.575", "F 2.000 2.000 -2.909", "F -0.600 1.985 -2.035", "F 1.438 2.597 -0.289", "O -2.791 0.456 -0.542", "O -2.565 -1.748 -2.131", "O 2.652 -0.162 2.663", "O 0.485 1.472 2.401", "H -1.058 -2.215 -1.411", "H 2.058 -1.280 1.474", "H -1.948 0.230 -0.037", "H -2.544 1.216 -1.090", "H -3.275 -2.372 -1.919", "H -2.761 -0.937 -1.591", "H 1.901 0.489 2.667", "H 2.652 -0.554 3.550", "H 0.772 2.221 1.856", "H 0.036 0.848 1.749"], "held point 1": ["O 2.059 -0.137 -0.537", "Si 1.379 0.763 0.656", "O 0.599 -0.005 1.791", "O 2.639 1.710 1.147", "O 0.276 1.805 -0.111", "Ge -0.040 2.310 -1.712", "F -1.675 2.861 -1.874", "F 0.929 3.663 -2.209", "F 0.199 1.131 -2.960", "O -2.023 0.095 1.526", "O 0.366 -2.632 1.513", "O 0.267 -2.056 -1.214", "O -2.007 -0.477 -1.143", "H 1.470 -0.857 -0.886", "H -1.028 0.060 1.675", "H 2.506 2.239 1.947", "H -2.386 -0.629 2.057", "H 1.198 -3.048 1.780", "H 0.501 -1.649 1.669", "H -0.571 -1.534 -1.253", "H 0.272 -2.426 -0.301", "H -2.088 -0.283 -0.173", "H -2.841 -0.905 -1.387"], "intermediate 1": ["O 2.338 -0.026 -0.030", "Si 1.284 0.896 0.849", "O 0.321 0.077 1.808", "O 2.319 1.932 1.620", "O 0.430 1.841 -0.227", "Ge -0.548 1.684 -1.669", "F -2.231 2.218 -1.510", "F -0.122 3.298 -2.350", "F 0.150 0.917 -3.109", "O -2.147 -0.154 1.109", "O 0.326 -2.547 1.483", "O 0.574 -1.948 -1.114", "O -1.266 -0.093 -1.284", "H 1.918 -0.753 -0.535", "H -1.204 -0.006 1.475", "H 1.949 2.450 2.349", "H -2.651 0.643 1.331", "H -0.549 -2.858 1.758", "H 0.328 -1.558 1.678", "H 0.441 -2.358 -0.215", "H 0.650 -2.673 -1.753", "H -0.591 -0.846 -1.310", "H -1.719 -0.134 -0.356"], "saddle 1": ["O 2.229 0.164 -0.126", "Si 1.171 0.996 0.831", "O 0.280 0.070 1.778", "O 2.184 2.018 1.640", "O 0.223 1.945 -0.146", "Ge -0.828 1.769 -1.549", "F -2.508 2.302 -1.296", "F -0.472 3.421 -2.204", "F -0.103 1.094 -3.035", "O -2.086 -0.200 1.137", "O 0.427 -2.559 1.327", "O 0.540 -1.776 -1.260", "O -1.474 0.016 -1.188", "H 1.816 -0.548 -0.659", "H -1.075 -0.084 1.501", "H 1.809 2.505 2.388", "H -2.365 -1.105 1.350", "H 1.259 -2.926 1.663", "H 0.441 -1.591 1.581", "H 0.491 -2.252 -0.389", "H 0.673 -2.450 -1.942", "H -0.779 -0.684 -1.335", "H -1.854 -0.126 -0.068"], "intermediate 2": ["O 2.676 2.087 -0.355", "Si 1.762 0.742 -0.132", "O 2.629 -0.126 0.938", "O 1.568 0.010 -1.580", "O 0.297 1.048 0.529", "Ge -1.234 1.715 -0.080", "F -0.386 2.971 -1.125", "F -1.923 3.031 0.893", "F -2.181 0.526 0.973", "O 1.304 -2.173 2.063", "O -0.705 -1.418 -1.846", "O -2.098 1.053 -1.509", "O -1.152 -1.988 0.859", "H 2.349 2.735 -0.996", "H -1.578 -1.112 0.995", "H 0.762 -0.562 -1.706", "H 1.191 -2.040 3.017", "H -0.848 -1.772 -0.939", "H 2.169 -0.891 1.379", "H -1.304 -0.642 -1.876", "H -1.869 1.574 -2.296", "H 0.390 -2.125 1.687", "H -1.819 -2.646 1.107"], "saddle 2": ["O 2.608 2.148 -0.426", "Si 1.806 0.758 -0.078", "O 2.687 0.125 1.141", "O 1.794 -0.222 -1.396", "O 0.280 0.989 0.445", "Ge -1.252 1.546 -0.314", "F -0.313 2.218 -1.753", "F -1.482 3.140 0.461", "F -2.163 0.645 1.015", "O -1.151 -1.882 1.136", "O -0.822 -0.884 -1.415", "O -2.719 1.346 -1.345", "O 1.404 -2.008 2.204", "H 2.240 2.687 -1.142", "H 1.777 -2.852 1.906", "H 0.899 -0.581 -1.602", "H -1.591 -1.017 1.290", "H -0.987 -1.459 -0.633", "H 2.285 -0.678 1.566", "H -1.484 -1.130 -2.078", "H -2.517 1.660 -2.241", "H -1.785 -2.557 1.421", "H 0.486 -1.993 1.839"], "intermediate 3": ["O -1.899 -1.731 0.106", "Si -1.007 -1.392 -1.228", "O -1.867 -0.507 -2.316", "O -0.732 -2.827 -1.984", "O 0.350 -0.621 -0.822", "Ge 1.119 1.037 -1.005", "F 1.757 2.754 -1.124", "F 2.327 0.472 -2.245", "F -0.085 1.507 -2.346", "O -0.321 1.861 0.235", "O -1.239 0.124 1.992", "O 1.243 -0.592 2.627", "O 2.169 0.717 0.475", "H -1.784 -1.100 0.857", "H -1.413 0.332 -2.539", "H -0.423 -3.570 -1.445", "H -1.063 2.231 -0.273", "H -0.720 1.237 0.918", "H -1.767 0.432 2.744", "H 1.407 -1.537 2.491", "H -0.364 -0.195 2.358", "H 1.631 -0.140 1.828", "H 2.682 1.509 0.697"], "saddle 3": ["O -0.811 -1.689 1.609", "Si -1.206 -1.594 -0.005", "O -2.725 -1.023 -0.213", "O -1.229 -3.124 -0.613", "O -0.112 -0.638 -0.678", "Ge -0.082 1.122 -1.330", "F -0.354 1.813 0.416", "F 0.303 0.531 -3.041", "F -0.093 2.878 -1.942", "O 1.769 1.255 -0.983", "O 0.629 0.424 2.361", "O -1.931 1.057 -1.626", "O 2.649 0.094 1.084", "H -1.329 -2.260 2.195", "H -2.681 -0.166 -0.724", "H -0.470 -3.698 -0.430", "H 2.252 1.016 -1.788", "H 0.101 -0.414 2.249", "H 1.679 0.232 1.797", "H 3.389 0.610 1.443", "H -2.283 1.955 -1.708", "H 0.190 1.057 1.725", "H 2.348 0.559 0.201"], "intermediate 4": ["O -0.380 -2.031 2.651", "Si -0.846 -1.068 1.404", "O -2.206 -0.252 1.811", "O -1.118 -2.142 0.163", "O 0.291 -0.065 0.887", "Ge 0.327 1.687 0.232", "F 1.216 2.292 1.730", "F -0.665 1.150 -1.347", "F 0.402 3.384 -0.525", "O 1.927 1.266 -0.639", "O 2.188 -1.019 -1.897", "O -1.323 2.108 1.023", "O -0.298 -1.198 -2.125", "H -0.339 -1.639 3.536", "H -2.093 0.709 1.553", "H -1.756 -2.864 0.271", "H 2.207 2.023 -1.174", "H 0.755 -1.236 -2.066", "H 2.155 -0.144 -1.393", "H -0.501 -0.224 -1.903", "H -1.857 2.630 0.407", "H 2.561 -1.667 -1.279", "H -0.645 -1.699 -1.321"], "saddle 4": ["O -2.144 -0.483 1.863", "Si -1.694 -1.168 0.439", "O -2.821 -1.013 -0.733", "O -1.507 -2.769 0.715", "O -0.303 -0.487 -0.110", "Ge -0.170 1.360 -0.795", "F -1.483 1.835 0.463", "F 1.176 0.819 -1.913", "F -0.162 3.075 -1.478", "O 1.132 1.786 0.467", "O 1.795 -1.696 -0.118", "O -1.489 0.881 -2.032", "O 3.215 0.212 0.791", "H -2.082 0.490 1.825", "H -2.532 -0.304 -1.373", "H -1.124 -3.058 1.556", "H 0.704 2.047 1.295", "H 0.783 -1.152 -0.112", "H 2.465 -1.004 0.251", "H 2.467 0.875 0.684", "H -1.902 1.684 -2.383", "H 1.761 -2.436 0.513", "H 3.915 0.505 0.186"], "intermediate 5": ["O 1.773 -1.330 -1.353", "Si 1.273 -1.342 0.191", "O 0.220 -2.517 0.566", "O 2.596 -1.522 1.136", "O 0.478 0.081 0.549", "Ge -1.612 0.507 0.669", "F -1.128 2.089 -0.134", "F -3.337 1.057 0.851", "F -1.163 1.256 2.276", "O -1.848 -1.156 1.461", "O 0.009 -0.148 -2.953", "O 1.559 2.423 0.261", "O -1.826 -0.214 -1.015", "H 0.250 0.773 -3.133", "H -0.635 -2.168 0.952", "H 3.437 -1.149 0.831", "H -1.798 -1.074 2.426", "H 0.999 0.946 0.486", "H 1.166 -0.901 -2.023", "H 0.657 2.759 0.091", "H 1.835 2.845 1.090", "H -0.713 -0.104 -2.267", "H -2.192 -1.109 -0.956"], "saddle 5": ["O -1.007 0.629 2.377", "Si -0.011 -0.585 1.942", "O 1.574 -0.185 2.001", "O -0.361 -1.736 3.060", "O -0.245 -1.078 0.399", "Ge 1.118 0.091 -1.733", "F 0.998 -1.611 -2.371", "F 2.033 0.720 -3.132", "F 1.102 1.727 -0.860", "O -0.909 2.717 0.675", "O 2.417 -0.392 -0.563", "O -0.614 0.346 -2.195", "O -2.510 -1.227 -1.029", "H -1.003 1.435 1.795", "H -0.165 2.451 0.093", "H 0.160 -2.552 3.043", "H 2.014 -0.207 1.113", "H 2.630 -1.331 -0.690", "H -2.634 -2.074 -1.482", "H -0.891 1.243 -1.947", "H -1.152 -1.225 0.031", "H -1.923 -0.697 -1.621", "H -0.620 3.541 1.095"], "the products' complex": ["O 2.222 0.963 -0.584", "Si 0.867 1.615 -1.208", "O 1.444 2.683 -2.305", "O -0.046 0.473 -1.969", "O -0.048 2.396 -0.104", "Ge -1.850 -0.856 1.209", "F -2.105 -0.526 -0.608", "F -1.731 -1.132 3.014", "F -3.454 -1.626 1.216", "O -0.428 -1.888 0.928", "O 0.516 -2.234 -1.614", "O 1.934 -0.611 1.571", "O -1.736 0.929 1.429", "H 0.503 -1.291 -1.887", "H 0.808 3.158 -2.860", "H -0.887 0.195 -1.536", "H -0.189 -2.017 -0.027", "H 1.082 -1.090 1.427", "H 1.454 -2.459 -1.523", "H 2.134 0.387 0.224", "H 1.794 -0.085 2.373", "H -1.614 1.142 2.369", "H -0.669 1.874 0.466"], "held point 2": ["O 2.023 -0.089 -0.614", "Si 1.373 0.720 0.656", "O 0.636 -0.131 1.761", "O 2.639 1.647 1.170", "O 0.239 1.809 0.012", "Ge -0.263 2.397 -1.508", "F -1.957 2.761 -1.510", "F 0.507 3.897 -1.927", "F 0.009 1.368 -2.876", "O -1.987 -0.173 1.496", "O 0.512 -2.753 1.440", "O 0.385 -2.138 -1.273", "O -1.922 -0.622 -1.191", "H 1.476 -0.852 -0.946", "H -0.991 -0.119 1.639", "H 2.511 2.153 1.985", "H -2.321 0.713 1.696", "H 1.355 -3.142 1.716", "H 0.605 -1.768 1.615", "H -0.477 -1.655 -1.297", "H 0.419 -2.519 -0.364", "H -2.025 -0.450 -0.219", "H -2.747 -1.052 -1.461"]}, "run_times": ["search by a learned potential (OrbMol-v2) plus a model of solvation, 3 runs (11 to 23 atoms): 94 to 1,708 s each on 16 vCPUs (AMD EPYC, Intel Xeon).", "convergence of saddles, with the descents to their ends, by B3LYP-D4 in C-PCM water, in PySCF, 8 runs (23 atoms): 451 to 792 s each on 8 vCPUs (AMD EPYC, Intel Xeon).", "relaxation of the lowest candidates by B3LYP-D4 in C-PCM water, in PySCF, 8 runs (12 to 23 atoms): 266 to 708 s each on 8 vCPUs (AMD EPYC, Intel Xeon).", "vibrations by B3LYP-D4 in C-PCM water, in PySCF, 15 runs (12 to 23 atoms): 109 to 1,300 s each on 16 vCPUs (AMD EPYC, Intel Xeon).", "def2-TZVPD single points in PySCF, in four functionals in SMD water, and in ωB97M-V also in C-PCM and a vacuum, 16 runs (23 atoms): 363 to 650 s each on 8 vCPUs (AMD EPYC, Intel Xeon).", "relaxation of the lowest candidates by B3LYP-D4 in C-PCM water, in PySCF, 4 runs (3 to 11 atoms): 17 to 108 s each on 4 vCPUs (AMD EPYC).", "vibrations by B3LYP-D4 in C-PCM water, in PySCF, 4 runs (3 to 11 atoms): 7 to 101 s each on 4 vCPUs (AMD EPYC).", "search by a learned potential (OrbMol-v2) plus a model of solvation, 3 runs (3 to 9 atoms): 10 to 208 s each on 4 vCPUs (AMD EPYC).", "def2-TZVPD single points in PySCF, in four functionals in SMD water, and in ωB97M-V also in C-PCM and a vacuum, 5 runs (3 to 12 atoms): 18 to 450 s each on 4 vCPUs (AMD EPYC, Intel Xeon)."]}